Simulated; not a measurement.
{"formula": "C10H22", "space_group": "P-1", "property": "Bader charges", "method": {"name": "r²SCAN+rVV10, with Bader's analysis of the density", "program": "our DFT code", "known_error": "In our tests on over 100 crystals, our DFT code's and VASP's mean charges of an element differed by 0.01 e in the median, and by about 0.3 e at most, in perchlorates, where our DFT code's match a calculation with all the electrons."}, "notes": ["Sites are numbered by element in the order of the structure's list, and are given only where an element's atoms differ by 0.05 e or more.", "A Bader charge is not an oxidation state: in a salt it's usually smaller, and in an alloy it also counts how the atoms share the space.", "Our own script averages the atoms' charges, and gives any maximum of the density on a bond between two like atoms of a non-metal or metalloid to those atoms.", "The remaining notes are on the crystal's structure and ground state.", "In a crystal of molecules, the gap in r²SCAN+rVV10 was typically 35 to 45% narrower than by G₀W₀ in our tests."], "structure": {"cell": {"a": 4.006, "b": 4.512, "c": 13.366, "alpha": 86.04, "beta": 81.06, "gamma": 76.48}, "sites": [["C", "2i", 0.0442, 0.389, 0.0441], ["C", "2i", 0.082, 0.5442, 0.138], ["C", "2i", 0.1738, 0.3219, 0.2257], ["C", "2i", 0.2066, 0.4769, 0.3203], ["C", "2i", 0.3094, 0.2512, 0.4062], ["H", "2i", 0.0409, 0.3653, 0.6544], ["H", "2i", -0.0224, 0.1855, 0.2445], ["H", "2i", 0.1561, 0.743, 0.9366], ["H", "2i", 0.1608, 0.2902, 0.8376], ["H", "2i", 0.1205, 0.1098, 0.4276], ["H", "2i", 0.2808, 0.6779, 0.1185], ["H", "2i", 0.2862, 0.2219, 0.02], ["H", "2i", 0.3276, 0.3661, 0.4737], ["H", "2i", 0.3971, 0.6186, 0.3009], ["H", "2i", 0.4187, 0.1586, 0.2016], ["H", "2i", 0.4388, 0.9024, 0.6163]], "relaxed_in": "r²SCAN+rVV10", "starting_structure": "a measured one from the Crystallography Open Database"}, "values": {"mean_charges_e": {"C": 0.02, "H": -0.01}, "charges_of_unlike_sites_e": {"C1": 0.03, "C2": 0.03, "C3": 0.03, "C4": 0.04, "C5": -0.01}, "mean_basin_volumes_Å3": {"C": 8.5, "H": 6.7}}, "ground_state": {"method": "r²SCAN+rVV10", "program": "our DFT code", "energy_above_hull_meV_per_atom": 29, "magnetic_order": "none"}, "notes_on_the_results": {"notes": ["The remaining notes are on the crystal's structure and ground state.", "Its volume ends 9% smaller than in the measured structure from which it began. The calculation leaves out thermal and zero-point expansion."]}, "run_times": {"this_property": ["Our DFT code, r²SCAN+rVV10 single point with Bader charges (32 atoms, 192 k-points): 12 s on 16 vCPUs (AMD EPYC)."]}}